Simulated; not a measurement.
{"formula": "NdNiAl", "space_group": "P-62m", "property": "shifts of the vibrations at Γ with pressure", "method": {"name": "harmonic modes at Γ, from force constants by perturbation theory in r²SCAN, in cells with 2% less and more volume, with the shape and atoms relaxed", "program": "Our DFT code, with our own scripts for the modes and their slopes", "known_error": "In our only test on a metal, Sb, the slope was nearly twice the measured one, while in 14 insulators without moments, half of 62 measured slopes, all under 10 cm⁻¹ per GPa, were met within 0.4."}, "notes": ["A Grüneisen parameter is −d ln ν/d ln V, and a slope is that times the frequency over the bulk modulus, both at zero pressure and 0 K.", "In our tests, two codes' Grüneisen parameters differed by up to 0.15 for lines above 170 cm⁻¹, and mostly by up to 0.4 for those from 90 to 150, and none under 90 was compared. For a line near 90 cm⁻¹ that pressure softens fast, they were −5.9 and −4.4.", "In our tests on 20 non-magnetic metals in r²SCAN, 1.5 times the k-points along each axis changed the highest line's Grüneisen parameter by 3% or less in 18, and by 10 and 14% in the other two.", "The k-points can move a metal's low modes far: in our tests a denser mesh raised one by half in one metal, and made a large imaginary one real in another.", "Our tests of these vibrations against measurement had no crystal with a partly filled 4f shell in the core.", "The remaining notes are on the crystal's structure and ground state.", "A real form can lie above another if it is made at high pressure or temperature. DFT can also misrank two forms, as r²SCAN puts rutile above anatase, and hcp Co above bcc.", "Nd is calculated as trivalent, with its 4f electrons held in the core, so their moment and levels are left out. Its PAW file is pslibrary's, regenerated with an added f projector that was set by agreement with VASP."], "caution": "Some of these results are doubtful; see the notes after them.", "values": {"highest_mode_slope_cm-1_per_GPa": 5.9, "highest_mode_gruneisen_parameter": 1.6, "least_gruneisen_parameter_of_modes_from_50_cm-1": 0.9, "modes": [{"frequency_cm-1": 89, "symmetry": "E″", "allowed_in": "Raman", "gruneisen_parameter": 1.9, "slope_cm-1_per_GPa": 1.9, "kinetic_energy_and_motion": "Nd 100%"}, {"frequency_cm-1": 93, "symmetry": "E′", "allowed_in": "Raman and infrared", "gruneisen_parameter": 1.6, "slope_cm-1_per_GPa": 1.7, "kinetic_energy_and_motion": "Nd 65%, Ni 26%"}, {"frequency_cm-1": 101, "symmetry": "A1′", "allowed_in": "Raman", "gruneisen_parameter": 1.6, "slope_cm-1_per_GPa": 1.9, "kinetic_energy_and_motion": "Nd 99%"}, {"frequency_cm-1": 113, "symmetry": "E′", "allowed_in": "Raman and infrared", "gruneisen_parameter": 2.1, "slope_cm-1_per_GPa": 2.8, "kinetic_energy_and_motion": "Ni 99%"}, {"frequency_cm-1": 122, "symmetry": "E′", "allowed_in": "Raman and infrared", "gruneisen_parameter": 2.3, "slope_cm-1_per_GPa": 3.3, "kinetic_energy_and_motion": "Ni 72%, Nd 26%"}, {"frequency_cm-1": 128, "symmetry": "A2′", "allowed_in": "neither Raman nor infrared", "gruneisen_parameter": 0.9, "slope_cm-1_per_GPa": 1.4, "kinetic_energy_and_motion": "Nd 83%, Al 17%"}, {"frequency_cm-1": 139, "symmetry": "A1″", "allowed_in": "neither Raman nor infrared", "gruneisen_parameter": 1.6, "slope_cm-1_per_GPa": 2.6, "kinetic_energy_and_motion": "Ni 100%"}, {"frequency_cm-1": 140, "symmetry": "E′", "allowed_in": "Raman and infrared", "gruneisen_parameter": 2.4, "slope_cm-1_per_GPa": 3.8, "kinetic_energy_and_motion": "Ni 68%, Nd 30%"}, {"frequency_cm-1": 149, "symmetry": "A2″", "allowed_in": "infrared", "gruneisen_parameter": 2.1, "slope_cm-1_per_GPa": 3.7, "kinetic_energy_and_motion": "Ni 79%, Nd 21%"}, {"frequency_cm-1": 157, "symmetry": "A2″", "allowed_in": "infrared", "gruneisen_parameter": 1.3, "slope_cm-1_per_GPa": 2.4, "kinetic_energy_and_motion": "Ni 78%"}, {"frequency_cm-1": 207, "symmetry": "A2′", "allowed_in": "neither Raman nor infrared", "gruneisen_parameter": 1.62, "slope_cm-1_per_GPa": 3.9, "kinetic_energy_and_motion": "Al 83%, Nd 17%"}, {"frequency_cm-1": 216, "symmetry": "E′", "allowed_in": "Raman and infrared", "gruneisen_parameter": 1.7, "slope_cm-1_per_GPa": 4.3, "kinetic_energy_and_motion": "Al 78%"}, {"frequency_cm-1": 250, "symmetry": "E″", "allowed_in": "Raman", "gruneisen_parameter": 1.38, "slope_cm-1_per_GPa": 4.0, "kinetic_energy_and_motion": "Al 100%"}, {"frequency_cm-1": 265, "symmetry": "E′", "allowed_in": "Raman and infrared", "gruneisen_parameter": 1.57, "slope_cm-1_per_GPa": 4.8, "kinetic_energy_and_motion": "Al 98%"}, {"frequency_cm-1": 277, "symmetry": "A2″", "allowed_in": "infrared", "gruneisen_parameter": 1.46, "slope_cm-1_per_GPa": 4.7, "kinetic_energy_and_motion": "Al 79%, Ni 17%"}, {"frequency_cm-1": 320, "symmetry": "A1′", "allowed_in": "Raman", "gruneisen_parameter": 1.6, "slope_cm-1_per_GPa": 5.9, "kinetic_energy_and_motion": "Al 99%"}], "bulk_modulus_GPa": 86, "percent_change_of_axes_for_1_percent_of_volume": {"a": 0.41, "c": 0.17}}, "structure": {"cell": {"a": 7.017, "c": 4.065}, "sites": [["Nd", "3f", 0.4202, 0, 0], ["Ni", "1a", 0, 0, 0], ["Ni", "2d", "1/3", "2/3", 0.5], ["Al", "3g", 0.7745, 0, 0.5]], "relaxed_in": "r²SCAN", "starting_structure": "a calculated one from the Materials Project"}, "ground_state": {"method": "r²SCAN", "program": "our DFT code", "energy_above_hull_meV_per_atom": 7, "magnetic_order_without_4f_moments": "none"}, "notes_on_the_results": {"notes": ["If it's really a metal, free electrons largely hide the infrared lines.", "A separate calculation of its harmonic spectrum, by frozen waves, found no imaginary mode at its own wavevectors.", "The remaining notes are on the crystal's structure and ground state.", "The crystal lies 7 meV per atom above another structure of this formula, one built by analogy with a form of LaNiAl, in space group Pnma."]}, "run_times": {"this_property": ["Our DFT code, r²SCAN relaxation in a fixed cell, 5 runs (9 atoms, 588 k-points): from 12 s (1 step) to 24 s (3 steps) on 16 vCPUs (Intel Xeon), summing to 95 s.", "Our DFT code, r²SCAN DFPT Γ-point phonons with their ground state, 3 runs (9 atoms, 588 k-points): 7.7 to 16 min each on 16 vCPUs, summing to 40 min.", "Together these used 11 vCPU-hours."]}}